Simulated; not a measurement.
{"formula": "BaEuPBr", "space_group": "R3m", "property": "Bader charges", "method": {"name": "r²SCAN+rVV10, with Bader's analysis of the density", "program": "our DFT code", "known_error": "In our tests on over 100 crystals, our DFT code's and VASP's mean charges of an element differed by 0.01 e in the median, and by about 0.3 e at most, in perchlorates, where our DFT code's match a calculation with all the electrons."}, "notes": ["A Bader charge is not an oxidation state: in a salt it's usually smaller, and in an alloy it also counts how the atoms share the space.", "Our own script averages the atoms' charges, and gives any maximum of the density on a bond between two like atoms of a non-metal or metalloid to those atoms.", "Electrons between the atoms, as in an electride, count as an atom's unless the density has a maximum there.", "The remaining notes are on the crystal's structure and ground state.", "r²SCAN can make the volume of a compound of divalent Eu 5% too small."], "caution": "The crystal's structure or ground state is in some doubt; see the notes after the results.", "structure": {"cell": {"a": 4.468, "c": 22.509}, "sites": [["Ba", "3a", 0, 0, 0], ["Eu", "3a", 0, 0, 0.477], ["P", "3a", 0, 0, 0.746], ["Br", "3a", 0, 0, 0.2324]], "relaxed_in": "r²SCAN+rVV10", "starting_structure": "a calculated one from the Open Quantum Materials Database"}, "values": {"mean_charges_e": {"Ba": 1.33, "Eu": 1.42, "P": -1.89, "Br": -0.86}, "mean_basin_volumes_Å3": {"Ba": 28.9, "Eu": 22.2, "P": 38.9, "Br": 39.7}}, "ground_state": {"method": "r²SCAN+rVV10", "program": "our DFT code", "energy_above_hull_meV_per_atom": 23, "magnetic_order": "ferromagnetic", "kind_of_order_is_decided_in_this_method": false}, "notes_on_the_results": {"notes": ["The remaining notes are on the crystal's structure and ground state.", "The magnetic order is undecided, since the lowest states are too close to rank with confidence.", "r²SCAN puts europium's filled 4f states too high, which often closes a gap, and then makes its magnetic order unreliable. In that functional the crystal's electrons nearly fill whole bands, so the real one may well be a semiconductor.", "r²SCAN+rVV10 can choose the wrong magnetic order in a metal."]}, "run_times": {"this_property": ["Our DFT code, r²SCAN+rVV10 single point with Bader charges (4 atoms, 2,048 k-points, spin-polarised): 86 s on 16 vCPUs (Intel Xeon)."]}}